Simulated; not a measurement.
{"material": "ZnO with Mg on 25% of the cation sites, with the dopants in quasi-random arrangement 3, stress-free", "wanted": "its permittivity, stiffness and piezoelectric constants", "series": ["ZnO with 12 Mg on cation sites, in a cell of 48 formula units, stress-free: the dopants' arrangement changes", "ZnO with n Mg on cation sites, in a cell of 48 formula units, with the dopants in quasi-random arrangement 3, stress-free: the number n changes"], "method": "Plane-wave PAW DFT in our DFT code, at 0 K, in a neutral periodic cell of 48 formula units, Zn36Mg12O48, with a smooth cutoff centred at 570 eV (510 in HSE06). Structures were searched with the learned potential PET-MAD, and relaxed on the forces of r²SCAN+rVV10. The cations are in one fixed quasi-random arrangement. The cell's a and c are relaxed, and it keeps its hexagonal shape. Values in r²SCAN, PBEsol, LDA and HSE06 are each relaxed again in that functional, on its own lattice. Gaps are between the last filled and the first empty level on four k-points that include Γ, after a search for lower electronic states. Optical permittivities and Born charges are by perturbation theory, on k-points that our DFT code refines. The ions' harmonic response, the stiffness and the Berry phases are by finite differences on a shifted 2×2×2 k-mesh, and in HSE06 on those four points.", "definitions": "Permittivities are relative and at fixed strain, stiffnesses are at fixed field, and piezoelectric constants are the proper ones. All are those of one domain, with no part from moving walls, hopping defects or a change of phase. Axis 3 is c, from a cation to the anion that it bonds along c, and the tensors are averaged about it. d33f = e33/C33 and e31f = e31 − e33·C13/C33 are a clamped film's, kt² = e33²/(e33² + ε₀·ε33·C33), and the sound speed is the longitudinal one at open circuit. The effective polar frequency is that at which one vibration with all the Born charges' strength would give the ions' part of the permittivity. The shifts are means along axis 3, for a field or a strain along it, and linearity is tested only there. Coordinations are Hoppe's effective ones.", "known_errors": ["Mean errors of r²SCAN+rVV10 against measurements at room temperature, with marks that were set beforehand: undoped wurtzites' stiffness, 5% on 15 values (mark 10%); undoped wurtzites' piezoelectric constants, 17% on 6 values (mark 20%); undoped wurtzites' static permittivity, 8% on 5 values (mark 15%); d33 in wurtzite alloys other than AlScN, 57% on 4 values (mark 30%), which misses; their gain in d33, 37% on 6 changes with doping (mark 50%); wurtzites' optical permittivity, 12% on 11 values (mark 10%) and 37% on 5 changes with doping (mark 50%), which misses.", "For ZnO and its alloys alone, the sizes were off by these amounts: static permittivity +12 to +18% (2 values); constants e +9 to +43% (3 values); constants d +71 to +122% (2 values); stiffness −19 to +14% (5 values); optical permittivity +13 to +20% (7 values).", "Most alloys' measured values are films' or resonators', and laboratories differ by up to about half, so that error may not all be the method's. Strained films, GaN's piezoelectric constants and hosts other than AlN, GaN and ZnO weren't checked against measurements.", "Against denser k-meshes, in three alloys, the semilocal permittivities, stiffnesses and e33 moved by 0.2% at most, and the shears' e by under 2%.", "In 8 polar cells VASP, along our DFT code's patterns of shifts, differed on average by 12.6% in the ions' part of ε33, 1.2% in e33 and 0.3% in C33.", "In 12 nitride alloys, the standard deviation between two or three quasi-random arrangements was 0 to 8% in e33, 1 to 12% in d33f and 0 to 5% in ε33."], "phases": {"wurtzite": {"static_permittivity_33": {"r²SCAN+rVV10": 8.5, "r²SCAN": 8.61, "PBEsol": 9.39, "LDA": 8.82, "HSE06": 8.29}, "static_permittivity_11": {"r²SCAN+rVV10": 7.59, "r²SCAN": 7.68, "PBEsol": 8.42, "LDA": 7.95, "HSE06": 7.31}, "optical_permittivity_33": {"r²SCAN+rVV10": 3.88, "r²SCAN": 3.84, "PBEsol": 4.4, "LDA": 4.28, "HSE06": 3.48}, "optical_permittivity_11": {"r²SCAN+rVV10": 3.81, "r²SCAN": 3.78, "PBEsol": 4.32, "LDA": 4.21, "HSE06": 3.43}, "e33_C_per_m2": {"r²SCAN+rVV10": 1.41, "r²SCAN": 1.35, "PBEsol": 1.34, "LDA": 1.41, "HSE06": 1.27}, "e31_C_per_m2": {"r²SCAN+rVV10": -0.66, "r²SCAN": -0.63, "PBEsol": -0.64, "LDA": -0.67, "HSE06": -0.58}, "e15_C_per_m2": {"r²SCAN+rVV10": -0.5, "r²SCAN": -0.47, "PBEsol": -0.48, "LDA": -0.51, "HSE06": -0.43}, "d33_pm_per_V": {"r²SCAN+rVV10": 14.4, "r²SCAN": 13.2, "PBEsol": 13.8, "LDA": 13.7, "HSE06": 11.6}, "d31_pm_per_V": {"r²SCAN+rVV10": -6.8, "r²SCAN": -6.2, "PBEsol": -6.5, "LDA": -6.6, "HSE06": -5.4}, "d15_pm_per_V": {"r²SCAN+rVV10": -12.2, "r²SCAN": -11.2, "PBEsol": -12.2, "LDA": -12.5, "HSE06": -9.4}, "d33f_pm_per_V": {"r²SCAN+rVV10": 6.94, "r²SCAN": 6.66, "PBEsol": 6.83, "LDA": 6.57, "HSE06": 6.27}, "e31f_C_per_m2": {"r²SCAN+rVV10": -1.44, "r²SCAN": -1.34, "PBEsol": -1.35, "LDA": -1.44, "HSE06": -1.21}, "thickness_coupling_kt2_percent": {"r²SCAN+rVV10": 11.5, "r²SCAN": 10.6, "PBEsol": 9.9, "LDA": 10.6, "HSE06": 9.8}, "C33_GPa": {"r²SCAN+rVV10": 204, "r²SCAN": 203, "PBEsol": 197, "LDA": 215, "HSE06": 203}, "C11_GPa": {"r²SCAN+rVV10": 209, "r²SCAN": 207, "PBEsol": 199, "LDA": 215, "HSE06": 210}, "C12_GPa": {"r²SCAN+rVV10": 126, "r²SCAN": 122, "PBEsol": 117, "LDA": 131, "HSE06": 116}, "C13_GPa": {"r²SCAN+rVV10": 112, "r²SCAN": 107, "PBEsol": 104, "LDA": 117, "HSE06": 101}, "C44_GPa": {"r²SCAN+rVV10": 41, "r²SCAN": 42, "PBEsol": 39, "LDA": 41, "HSE06": 46}, "sound_speed_along_c_km_per_s": {"r²SCAN+rVV10": 6.76, "r²SCAN": 6.74, "PBEsol": 6.61, "LDA": 6.8, "HSE06": 6.74}, "gap_eV": {"r²SCAN+rVV10": 1.77, "r²SCAN": 1.81, "PBEsol": 1.24, "LDA": 1.34, "HSE06": 3.05}, "lattice_constants_A": {"r²SCAN+rVV10": [3.235, 5.168], "r²SCAN": [3.244, 5.184], "PBEsol": [3.241, 5.188], "LDA": [3.2, 5.128], "HSE06": [3.254, 5.192]}, "what_explains_them_in_r²SCAN+rVV10": {"c_over_a": 1.597, "mean_u": 0.3822, "least_and_most_buckling_of_a_column_A": [0.6, 0.61], "volume_per_cation_site_A3": 23.42, "density_g_per_cm3": 5.041, "by_element": {"Zn": {"coordination": 4.0, "bond_A": 1.97, "bader_charge_e": 1.28, "born_charge_11_33_e": [2.03, 2.07], "shift_against_O_pm_per_MV_per_cm": 0.3, "shift_against_O_pm_per_percent_of_strain": 1.34}, "Mg": {"coordination": 4.0, "bond_A": 1.96, "bader_charge_e": 1.73, "born_charge_11_33_e": [1.89, 1.99], "shift_against_O_pm_per_MV_per_cm": 0.26, "shift_against_O_pm_per_percent_of_strain": 1.51}, "O": {"coordination": 4.0, "bond_A": 1.967, "bader_charge_e": -1.39, "born_charge_11_33_e": [-2.0, -2.05]}}, "effective_polar_frequency_11_33_per_cm": [432, 401], "ions'_part_of_the_permittivity_33": {"linear": 4.63, "between fields of ±1 MV/cm": 4.63}, "with_the_ions_clamped": {"e33_C_per_m2": -0.54, "C33_GPa": 299}, "ions'_part_of_e33_C_per_m2": {"linear": 1.95, "between strains of ±0.5%": 1.95}}}}, "changes": {"from": "ZnO with Mg on 25% of the cation sites, stress-free", "the wurtzite phase's static permittivity along c": {"r²SCAN+rVV10": 0.0, "r²SCAN": 0.0, "PBEsol": 0.0, "LDA": 0.01, "HSE06": 0.0, "methods_agree_on_the_sign": "too close to tell"}, "the wurtzite phase's e33, in C/m²": {"r²SCAN+rVV10": 0.0, "r²SCAN": 0.0, "PBEsol": 0.0, "LDA": 0.01, "HSE06": 0.0, "methods_agree_on_the_sign": "too close to tell"}, "the wurtzite phase's d33 with its plane clamped, in pm/V": {"r²SCAN+rVV10": 0.04, "r²SCAN": 0.03, "PBEsol": 0.04, "LDA": 0.04, "HSE06": 0.03, "methods_agree_on_the_sign": "too close to tell"}, "the wurtzite phase's thickness coupling kt², in %": {"r²SCAN+rVV10": 0.1, "r²SCAN": 0.1, "PBEsol": 0.0, "LDA": 0.1, "HSE06": 0.1, "methods_agree_on_the_sign": "too close to tell"}, "the wurtzite phase's C33, in GPa": {"r²SCAN+rVV10": 0, "r²SCAN": 0, "PBEsol": 0, "LDA": 0, "HSE06": -1, "methods_agree_on_the_sign": "too close to tell"}}, "r²SCAN+rVV10_structure_of_the_wurtzite_phase": {"cell_A": [[9.706, 0.0, 0.0], [0.0, 11.207, 0.0], [0.0, 0.0, 10.336]], "fractional_positions": {"Zn": "0.9997 0.9998 0.9999; 0.1664 0.2494 0.9996; 0.9984 0.1663 0.2492; 0.1667 0.4160 0.2487; 0.0004 0.9993 0.4989; 0.1669 0.2505 0.4990; 0.0001 0.1664 0.7492; 0.1667 0.4165 0.7492; 0.0004 0.4988 0.0005; 0.0000 0.5008 0.4998; 0.1663 0.7495 0.5012; 0.9986 0.6665 0.7517; 0.1674 0.9180 0.7515; 0.3344 0.0006 0.0017; 0.4993 0.2514 0.9999; 0.3339 0.1678 0.2497; 0.5002 0.4173 0.2494; 0.5000 0.2507 0.4997; 0.3332 0.1662 0.7500; 0.4993 0.4165 0.7496; 0.3331 0.4992 0.9995; 0.5024 0.9162 0.2512; 0.3328 0.5013 0.4993; 0.3338 0.6662 0.7523; 0.4984 0.9170 0.7513; 0.8340 0.2499 0.0007; 0.6665 0.0007 0.5012; 0.8328 0.2502 0.5004; 0.6666 0.1677 0.7512; 0.8343 0.4163 0.7509; 0.8324 0.7497 0.0012; 0.6654 0.6657 0.2508; 0.8311 0.9173 0.2498; 0.6677 0.5002 0.5009; 0.6676 0.6678 0.7515; 0.8344 0.9157 0.7504", "Mg": "0.1662 0.7496 0.9990; 0.0021 0.6665 0.2484; 0.1658 0.9159 0.2489; 0.3332 0.0005 0.4987; 0.5006 0.7506 0.9996; 0.3322 0.6668 0.2493; 0.5001 0.7492 0.5005; 0.6665 0.0001 0.9983; 0.6664 0.1657 0.2496; 0.8340 0.4162 0.2495; 0.6668 0.5003 0.9988; 0.8344 0.7494 0.4988", "O": "0.9996 0.9994 0.1912; 0.1660 0.2493 0.1905; 0.9999 0.1667 0.4409; 0.1666 0.4170 0.4404; 0.0004 0.9997 0.6906; 0.1667 0.2499 0.6905; 0.9998 0.1663 0.9403; 0.1667 0.4161 0.9403; 0.9996 0.5000 0.1917; 0.1670 0.7502 0.1891; 0.0001 0.6671 0.4389; 0.1676 0.9165 0.4394; 0.0000 0.5003 0.6909; 0.1665 0.7501 0.6932; 0.9997 0.6664 0.9428; 0.1674 0.9165 0.9428; 0.3333 0.9997 0.1935; 0.5010 0.2502 0.1912; 0.3335 0.1667 0.4410; 0.5003 0.4176 0.4411; 0.3331 0.0002 0.6889; 0.4999 0.2500 0.6908; 0.3335 0.1667 0.9409; 0.5005 0.4175 0.9407; 0.3332 0.5004 0.1911; 0.4990 0.7493 0.1904; 0.3338 0.6678 0.4396; 0.4997 0.9160 0.4428; 0.3331 0.5003 0.6905; 0.4999 0.7500 0.6911; 0.3337 0.6672 0.9435; 0.5003 0.9165 0.9421; 0.6662 0.0008 0.1884; 0.8319 0.2501 0.1919; 0.6664 0.1667 0.4397; 0.8335 0.4167 0.4397; 0.6667 0.0002 0.6931; 0.8333 0.2500 0.6911; 0.6665 0.1667 0.9424; 0.8329 0.4166 0.9422; 0.6680 0.4992 0.1891; 0.8339 0.7492 0.1932; 0.6669 0.6672 0.4423; 0.8327 0.9162 0.4415; 0.6671 0.5002 0.6926; 0.8337 0.7499 0.6889; 0.6659 0.6666 0.9422; 0.8328 0.9164 0.9414"}}, "run_times": ["one phase's search with PET-MAD, and its r²SCAN+rVV10 relaxations in our DFT code (96 atoms): 64 s on 16 vCPUs (AMD EPYC).", "one phase's search with PET-MAD, and its r²SCAN+rVV10 relaxations in our DFT code (96 atoms): 229 s on 8 vCPUs (AMD EPYC 9755).", "r²SCAN+rVV10 relaxations and responses to fields and strains, for 1 phase, in our DFT code (96 atoms): 3,459 s on 16 vCPUs (AMD EPYC).", "the phases relaxed again in r²SCAN, in our DFT code, with steps from PET-MAD (96 atoms): 46 s on 8 vCPUs (Intel Xeon).", "r²SCAN relaxations and responses to fields and strains, for 1 phase, in our DFT code (96 atoms): 4,906 s on 16 vCPUs (AMD EPYC 9755).", "the phases relaxed again in PBEsol, in our DFT code, with steps from PET-MAD (96 atoms): 71 s on 8 vCPUs (AMD EPYC 9755).", "PBEsol relaxations and responses to fields and strains, for 1 phase, in our DFT code (96 atoms): 1,804 s on 16 vCPUs (AMD EPYC).", "the phases relaxed again in LDA, in our DFT code, with steps from PET-MAD (96 atoms): 39 s on 8 vCPUs (AMD EPYC).", "LDA relaxations and responses to fields and strains, for 1 phase, in our DFT code (96 atoms): 1,941 s on 16 vCPUs (AMD EPYC).", "HSE06 relaxations and responses to fields and strains, for 1 phase, in our DFT code (96 atoms): 20,859 s on 16 vCPUs (Intel Xeon 6975P-C)."]}